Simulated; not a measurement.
{"material": "amorphous SiO₂ on Ge₇Sn", "family": "amorphous insulators on silicon, germanium and other cubic channels", "design": {"channel": "Ge7Sn", "host": "Si", "guest": null, "share": 0.3, "nitrogen": 0}, "what": "one periodic stack of amorphous SiO₂ and Ge₇Sn(001), with two interfaces", "formula": "Sn12Ge76O114Si49", "method": "A stack is periodic, with two abrupt interfaces on Ge₇Sn(001), and has no native oxide, interlayer, hydrogen or fixed charge. The insulator has just enough extra anions to take the electrons of the faces' cut bonds. The channel is an unstrained, ordered cell of eight atoms, and not a random alloy. The insulator was melted and quenched between the faces by the learned potential PET-MAD, with every mass set to 25 u, under restraints that keep the channel whole, its back bonds free of anions, the anions apart and the film unpolarised. Then r²SCAN relaxed it for up to about eight steps at one k-point, with the channel's inner planes held, and lined up the two sides by the potentials at their atoms. The insulator's edges are medians over 6 cells of the glass alone, which PET-MAD quenched and r²SCAN relaxed. They are from PBE0 with 1/ε∞ of exact exchange, in one snapshot of PET-MAD's zero-point and 300 K vibrations. The channel's edges are HSE06's at r²SCAN's lattice, with the valence edge raised as spin–orbit coupling raises r²SCAN's. The code is our DFT code, but for the channel's lattice and spin–orbit shift and the glass's ε∞, which are VASP's.", "check_against_measurements": {"summary": "This method failed its check, against internal photoemission from one group on 12 channels and photoemission from seven groups on silicon. Between channels, a change in the insulator's conduction edge over the channel's valence edge was 0.68 eV off (root mean square), where 0.5 was allowed and predicting no change gives 0.70. A change of insulator was 0.69 eV off for electrons, against 0.64, and 0.87 for holes, against 0.92. Without silica, both were about twice as far off as predicting no change. Against internal photoemission, the conduction edges of insulators other than silica lay 0.5 eV too low on silicon, on average, and 0.5 eV too high on germanium. Barriers for holes were 0.7 eV too high on average, and Al₂O₃'s and HfO₂'s on silicon 0.9 to 2.3 eV too high. Nine of the alloy channels weren't compared, SiGe among them. The channel's gap, which the barrier for electrons subtracts, is unchecked, as are the density, the permittivity and the bonds.", "properties": {}}, "caveats": ["The potential feels no long-range field, and it sets where the ions near the interface end up, and so the interface's dipole. Melting eight pairs again in r²SCAN moved their mean barriers by up to 0.7 eV, and the standard errors leave that out.", "A stack has a gap if r²SCAN gives it over 0.3 eV at its one k-point. The others are averaged in, and the mean is unsound if they are the majority.", "By our own rule, a cell is partly crystallised if its cations' strongest Bragg peak is over half a perfect crystal's. Glassy ones have 0.15 to 0.4 of it, and some lie between.", "The hybrid's gaps of these glasses can miss those of real films by about 2 eV either way. Silica's is 9.9 eV against a measured 8.9 (Afanas'ev and Stesmans, 2000)."], "caution": "Some of these results are doubtful; see the notes after them.", "this_stack": {"electron_barrier_ev": 4.67, "hole_barrier_ev": 5.14, "r2scan_gap_at_one_k_point_ev": 0.312}, "mean_of_all_stacks": {"electron_barrier_ev": 4.811, "hole_barrier_ev": 5.0, "percent_with_a_gap": 50.0}, "partly_crystallised": false, "strongest_bragg_peak_of_the_cations": 0.135, "mean_atom_of_the_channel_faces": {"bonds_to_insulator_anions": 1.938, "bonds_to_insulator_cations": 0.0, "bonds_along_the_face": 0.125, "share_with_under_four_bonds": 0.125}, "largest_force_left_ev_angstrom": 0.786, "quench_ps": 13.8, "structure_from_learned_potential": {"lattice_angstrom": [[11.592, 0.0, 0.0], [0.0, 11.592, 0.0], [0.0, 0.0, 33.24]], "sites_fractional": [["Ge", 0.1022, 0.0731, 0.4328], ["Ge", 0.3182, 0.2956, 0.4287], ["Ge", 0.0694, 0.4685, 0.4516], ["Ge", 0.1441, 0.7471, 0.4408], ["Ge", 0.534, 0.0257, 0.4435], ["Ge", 0.7328, 0.223, 0.4287], ["Ge", 0.4876, 0.4313, 0.4436], ["Ge", 0.7633, 0.778, 0.4475], ["Ge", 0.1428, 0.3657, 0.3909], ["Sn", 0.3814, 0.1103, 0.3932], ["Ge", 0.1026, 0.8907, 0.3881], ["Sn", 0.3869, 0.6167, 0.4064], ["Ge", 0.6223, 0.366, 0.3901], ["Sn", 0.898, 0.1039, 0.3957], ["Ge", 0.6303, 0.878, 0.3983], ["Sn", 0.8819, 0.6298, 0.4005], ["Ge", 0.0033, 0.2528, 0.349], ["Ge", 0.2467, 0.9911, 0.3469], ["Ge", 0.9953, 0.7523, 0.3471], ["Ge", 0.2528, 0.507, 0.351], ["Ge", 0.5008, 0.248, 0.3465], ["Ge", 0.7496, 0.995, 0.3499], ["Ge", 0.5034, 0.7541, 0.3544], ["Ge", 0.7505, 0.4961, 0.3515], ["Ge", 0.125, 0.125, 0.3066], ["Ge", 0.375, 0.375, 0.3066], ["Ge", 0.125, 0.625, 0.3066], ["Ge", 0.375, 0.875, 0.3066], ["Ge", 0.625, 0.125, 0.3066], ["Ge", 0.875, 0.375, 0.3066], ["Ge", 0.625, 0.625, 0.3066], ["Ge", 0.875, 0.875, 0.3066], ["Ge", 0.0041, 0.9959, 0.2644], ["Ge", 0.2459, 0.2541, 0.2644], ["Ge", 0.0041, 0.4959, 0.2644], ["Ge", 0.2459, 0.7541, 0.2644], ["Ge", 0.5041, 0.9959, 0.2644], ["Ge", 0.7459, 0.2541, 0.2644], ["Ge", 0.5041, 0.4959, 0.2644], ["Ge", 0.7459, 0.7541, 0.2644], ["Ge", 0.125, 0.375, 0.2194], ["Sn", 0.375, 0.125, 0.2194], ["Ge", 0.125, 0.875, 0.2194], ["Sn", 0.375, 0.625, 0.2194], ["Ge", 0.625, 0.375, 0.2194], ["Sn", 0.875, 0.125, 0.2194], ["Ge", 0.625, 0.875, 0.2194], ["Sn", 0.875, 0.625, 0.2194], ["Ge", 0.0041, 0.2541, 0.1744], ["Ge", 0.2459, 0.9959, 0.1744], ["Ge", 0.0041, 0.7541, 0.1744], ["Ge", 0.2459, 0.4959, 0.1744], ["Ge", 0.5041, 0.2541, 0.1744], ["Ge", 0.7459, 0.9959, 0.1744], ["Ge", 0.5041, 0.7541, 0.1744], ["Ge", 0.7459, 0.4959, 0.1744], ["Ge", 0.125, 0.125, 0.1322], ["Ge", 0.375, 0.375, 0.1322], ["Ge", 0.125, 0.625, 0.1322], ["Ge", 0.375, 0.875, 0.1322], ["Ge", 0.625, 0.125, 0.1322], ["Ge", 0.875, 0.375, 0.1322], ["Ge", 0.625, 0.625, 0.1322], ["Ge", 0.875, 0.875, 0.1322], ["Ge", 0.9984, 0.002, 0.0894], ["Ge", 0.2431, 0.2552, 0.0896], ["Ge", 0.0061, 0.4978, 0.0891], ["Ge", 0.2475, 0.7457, 0.0881], ["Ge", 0.5048, 0.0009, 0.0879], ["Ge", 0.7499, 0.2516, 0.0905], ["Ge", 0.5019, 0.5036, 0.0913], ["Ge", 0.7496, 0.7507, 0.0899], ["Ge", 0.1213, 0.373, 0.0439], ["Sn", 0.3817, 0.146, 0.0422], ["Ge", 0.1179, 0.8747, 0.048], ["Sn", 0.3739, 0.6121, 0.0391], ["Ge", 0.6457, 0.3994, 0.0523], ["Sn", 0.8615, 0.1177, 0.041], ["Ge", 0.6162, 0.8565, 0.0466], ["Sn", 0.8921, 0.6388, 0.043], ["Ge", 0.9716, 0.2733, 0.9979], ["Ge", 0.2703, 0.9704, 0.0105], ["Ge", 0.9866, 0.7923, 0.9942], ["Ge", 0.2448, 0.4629, 0.9878], ["Ge", 0.5259, 0.3012, 0.0057], ["Ge", 0.7504, 0.9564, 0.9991], ["Ge", 0.4891, 0.7657, 0.9906], ["Ge", 0.7803, 0.4914, 0.9996], ["O", 0.1222, 0.3722, 0.6671], ["O", 0.2435, 0.1308, 0.786], ["O", 0.1354, 0.2636, 0.7356], ["Si", 0.7472, 0.6984, 0.6211], ["O", 0.2399, 0.0131, 0.6093], ["Si", 0.0851, 0.4115, 0.6222], ["O", 0.8506, 0.9739, 0.7512], ["O", 0.7213, 0.7519, 0.4978], ["O", 0.2302, 0.9948, 0.9601], ["Si", 0.5376, 0.6204, 0.8654], ["Si", 0.9952, 0.9747, 0.5668], ["O", 0.7707, 0.5413, 0.7552], ["O", 0.3452, 0.5137, 0.9497], ["Si", 0.367, 0.8092, 0.6484], ["O", 0.2732, 0.2538, 0.4778], ["Si", 0.7884, 0.8857, 0.7204], ["O", 0.276, 0.9106, 0.7847], ["O", 0.5924, 0.4172, 0.5763], ["O", 0.6269, 0.0698, 0.6368], ["O", 0.2861, 0.7008, 0.4466], ["O", 0.1073, 0.8897, 0.5683], ["O", 0.5925, 0.1819, 0.9121], ["O", 0.4293, 0.6939, 0.665], ["O", 0.696, 0.9128, 0.8034], ["O", 0.9974, 0.518, 0.624], ["O", 0.4087, 0.3908, 0.6178], ["O", 0.505, 0.018, 0.5715], ["O", 0.1901, 0.3634, 0.8842], ["O", 0.9503, 0.4643, 0.4846], ["Si", 0.4459, 0.4391, 0.9284], ["Si", 0.1597, 0.6691, 0.9388], ["O", 0.4684, 0.902, 0.6393], ["O", 0.8622, 0.5389, 0.8806], ["Si", 0.2404, 0.9001, 0.581], ["O", 0.4983, 0.2093, 0.779], ["Si", 0.9281, 0.4444, 0.8529], ["Si", 0.1453, 0.8674, 0.6983], ["O", 0.4738, 0.9992, 0.491], ["O", 0.9743, 0.6136, 0.7618], ["O", 0.1471, 0.9817, 0.7273], ["O", 0.187, 0.5741, 0.7657], ["O", 0.5628, 0.5125, 0.6531], ["Si", 0.0186, 0.0896, 0.8341], ["O", 0.8465, 0.3767, 0.6585], ["O", 0.825, 0.9298, 0.6767], ["Si", 0.0135, 0.2463, 0.5562], ["O", 0.9542, 0.3401, 0.8832], ["O", 0.4441, 0.0716, 0.9531], ["O", 0.3677, 0.9345, 0.899], ["O", 0.6005, 0.2943, 0.6448], ["O", 0.0563, 0.2077, 0.8093], ["O", 0.414, 0.1231, 0.6364], ["O", 0.8947, 0.2877, 0.535], ["Si", 0.7928, 0.4102, 0.7702], ["O", 0.4852, 0.5108, 0.8895], ["O", 0.3571, 0.0702, 0.7269], ["Si", 0.3388, 0.8001, 0.889], ["O", 0.8876, 0.0494, 0.8233], ["Si", 0.5516, 0.6335, 0.6771], ["Si", 0.1655, 0.4925, 0.8671], ["O", 0.6976, 0.3939, 0.899], ["O", 0.9204, 0.9158, 0.5309], ["O", 0.0559, 0.7614, 0.9479], ["O", 0.2721, 0.5361, 0.8392], ["Si", 0.3031, 0.3667, 0.5886], ["O", 0.0241, 0.1085, 0.5584], ["O", 0.9973, 0.2146, 0.9497], ["O", 0.6678, 0.9939, 0.9553], ["O", 0.0528, 0.4896, 0.8382], ["Si", 0.1683, 0.2471, 0.7821], ["O", 0.7508, 0.4603, 0.5222], ["Si", 0.8635, 0.6243, 0.7334], ["Si", 0.1798, 0.8682, 0.8173], ["O", 0.513, 0.7696, 0.7778], ["O", 0.5279, 0.8195, 0.5337], ["O", 0.5539, 0.1467, 0.7068], ["O", 0.7787, 0.562, 0.6183], ["O", 0.6568, 0.7126, 0.6586], ["O", 0.3979, 0.5432, 0.7723], ["Si", 0.263, 0.287, 0.9161], ["O", 0.0514, 0.0133, 0.4788], ["O", 0.5096, 0.9942, 0.7716], ["Si", 0.628, 0.2354, 0.7954], ["O", 0.1147, 0.2984, 0.5286], ["O", 0.65, 0.8837, 0.7266], ["O", 0.2589, 0.2356, 0.5957], ["Si", 0.6331, 0.1769, 0.6685], ["O", 0.8548, 0.4067, 0.8137], ["Si", 0.51, 0.6284, 0.7727], ["Si", 0.5812, 0.1036, 0.9516], ["O", 0.117, 0.7495, 0.7218], ["O", 0.6969, 0.7436, 0.5786], ["O", 0.2212, 0.3234, 0.9618], ["Si", 0.2769, 0.5004, 0.7917], ["Si", 0.9189, 0.8846, 0.645], ["O", 0.0724, 0.7884, 0.4857], ["Si", 0.7876, 0.0175, 0.7919], ["Si", 0.1111, 0.2475, 0.6888], ["Si", 0.5464, 0.4051, 0.6226], ["O", 0.8662, 0.3386, 0.7367], ["O", 0.3214, 0.9167, 0.5416], ["O", 0.6438, 0.2489, 0.8429], ["O", 0.6634, 0.6299, 0.8862], ["Si", 0.6136, 0.4697, 0.5314], ["O", 0.7141, 0.1324, 0.7816], ["O", 0.1027, 0.9793, 0.8292], ["O", 0.1553, 0.5882, 0.9792], ["O", 0.559, 0.6143, 0.726], ["O", 0.8793, 0.8786, 0.4537], ["O", 0.6137, 0.1816, 0.9907], ["O", 0.9226, 0.9726, 0.6078], ["Si", 0.5041, 0.0252, 0.6203], ["O", 0.5413, 0.4121, 0.494], ["O", 0.5779, 0.6041, 0.5318], ["O", 0.5613, 0.5949, 0.8177], ["O", 0.8877, 0.5801, 0.6887], ["O", 0.2001, 0.1597, 0.6675], ["O", 0.2925, 0.7927, 0.6069], ["O", 0.0534, 0.6141, 0.4311], ["O", 0.9792, 0.2045, 0.6848], ["Si", 0.8629, 0.2778, 0.6925], ["O", 0.0156, 0.1217, 0.8811], ["Si", 0.4811, 0.1076, 0.7453], ["O", 0.8691, 0.7621, 0.6294], ["Si", 0.7419, 0.5273, 0.9053], ["O", 0.1348, 0.5853, 0.9012], ["Si", 0.0967, 0.6776, 0.7627], ["O", 0.2438, 0.8052, 0.8539], ["O", 0.8055, 0.1905, 0.9011], ["Si", 0.3265, 0.0387, 0.9282], ["O", 0.7604, 0.1875, 0.6869], ["O", 0.3746, 0.8599, 0.0085], ["O", 0.5348, 0.402, 0.9644], ["O", 0.0975, 0.7689, 0.7991], ["O", 0.7955, 0.3136, 0.4646], ["O", 0.0477, 0.8781, 0.6638], ["O", 0.3279, 0.382, 0.541], ["O", 0.1918, 0.4687, 0.4839], ["O", 0.6338, 0.1355, 0.4565], ["O", 0.3974, 0.3194, 0.9107], ["Si", 0.4582, 0.9392, 0.5344], ["Si", 0.6876, 0.2572, 0.8887], ["O", 0.7427, 0.555, 0.9532], ["O", 0.8682, 0.3775, 0.9821], ["O", 0.1982, 0.4538, 0.5985], ["O", 0.4544, 0.7316, 0.8744], ["Si", 0.6337, 0.7308, 0.5354], ["Si", 0.9803, 0.8957, 0.4876], ["Si", 0.5908, 0.8837, 0.7712], ["Si", 0.8763, 0.5087, 0.6477], ["Si", 0.9423, 0.2176, 0.9051], ["Si", 0.228, 0.3516, 0.5086], ["O", 0.0227, 0.3028, 0.6003], ["O", 0.2649, 0.1491, 0.9069], ["O", 0.2755, 0.8559, 0.6812], ["O", 0.6664, 0.3539, 0.7738], ["Si", 0.2554, 0.022, 0.7557], ["O", 0.8685, 0.8784, 0.9775], ["O", 0.2782, 0.74, 0.9282], ["O", 0.2425, 0.3631, 0.7923], ["Si", 0.2774, 0.1342, 0.6283], ["Si", 0.8489, 0.3799, 0.5022], ["O", 0.8293, 0.7568, 0.7306]]}, "structure_after_r2scan": {"lattice_angstrom": [[11.592, 0.0, 0.0], [0.0, 11.592, 0.0], [0.0, 0.0, 33.24]], "sites_fractional": [["Ge", 0.0904, 0.0709, 0.4343], ["Ge", 0.3074, 0.2941, 0.4288], ["Ge", 0.054, 0.4621, 0.4482], ["Ge", 0.1302, 0.7413, 0.4408], ["Ge", 0.5215, 0.019, 0.4401], ["Ge", 0.7255, 0.219, 0.4319], ["Ge", 0.4722, 0.4329, 0.4424], ["Ge", 0.7539, 0.7772, 0.446], ["Ge", 0.1353, 0.3615, 0.3892], ["Sn", 0.3737, 0.1127, 0.3918], ["Ge", 0.0996, 0.8917, 0.3895], ["Sn", 0.3759, 0.6181, 0.4061], ["Ge", 0.6191, 0.3659, 0.3929], ["Sn", 0.8893, 0.1061, 0.3964], ["Ge", 0.6246, 0.8754, 0.3962], ["Sn", 0.8719, 0.635, 0.3985], ["Ge", 0.9974, 0.247, 0.348], ["Ge", 0.2429, 0.9877, 0.3466], ["Ge", 0.996, 0.7545, 0.3468], ["Ge", 0.2493, 0.5031, 0.3506], ["Ge", 0.5012, 0.2481, 0.3468], ["Ge", 0.7484, 0.9947, 0.3494], ["Ge", 0.4985, 0.7503, 0.3533], ["Ge", 0.7461, 0.4925, 0.3515], ["Ge", 0.125, 0.125, 0.3066], ["Ge", 0.375, 0.375, 0.3066], ["Ge", 0.125, 0.625, 0.3066], ["Ge", 0.375, 0.875, 0.3066], ["Ge", 0.625, 0.125, 0.3066], ["Ge", 0.875, 0.375, 0.3066], ["Ge", 0.625, 0.625, 0.3066], ["Ge", 0.875, 0.875, 0.3066], ["Ge", 0.0041, 0.9959, 0.2644], ["Ge", 0.2459, 0.2541, 0.2644], ["Ge", 0.0041, 0.4959, 0.2644], ["Ge", 0.2459, 0.7541, 0.2644], ["Ge", 0.5041, 0.9959, 0.2644], ["Ge", 0.7459, 0.2541, 0.2644], ["Ge", 0.5041, 0.4959, 0.2644], ["Ge", 0.7459, 0.7541, 0.2644], ["Ge", 0.125, 0.375, 0.2194], ["Sn", 0.375, 0.125, 0.2194], ["Ge", 0.125, 0.875, 0.2194], ["Sn", 0.375, 0.625, 0.2194], ["Ge", 0.625, 0.375, 0.2194], ["Sn", 0.875, 0.125, 0.2194], ["Ge", 0.625, 0.875, 0.2194], ["Sn", 0.875, 0.625, 0.2194], ["Ge", 0.0041, 0.2541, 0.1744], ["Ge", 0.2459, 0.9959, 0.1744], ["Ge", 0.0041, 0.7541, 0.1744], ["Ge", 0.2459, 0.4959, 0.1744], ["Ge", 0.5041, 0.2541, 0.1744], ["Ge", 0.7459, 0.9959, 0.1744], ["Ge", 0.5041, 0.7541, 0.1744], ["Ge", 0.7459, 0.4959, 0.1744], ["Ge", 0.125, 0.125, 0.1322], ["Ge", 0.375, 0.375, 0.1322], ["Ge", 0.125, 0.625, 0.1322], ["Ge", 0.375, 0.875, 0.1322], ["Ge", 0.625, 0.125, 0.1322], ["Ge", 0.875, 0.375, 0.1322], ["Ge", 0.625, 0.625, 0.1322], ["Ge", 0.875, 0.875, 0.1322], ["Ge", 0.0009, 0.9989, 0.089], ["Ge", 0.2396, 0.2557, 0.0892], ["Ge", 0.0049, 0.4981, 0.0883], ["Ge", 0.2485, 0.7445, 0.0876], ["Ge", 0.502, 0.0052, 0.0882], ["Ge", 0.7494, 0.2513, 0.0905], ["Ge", 0.5039, 0.5036, 0.0906], ["Ge", 0.7499, 0.7495, 0.0898], ["Ge", 0.1148, 0.3685, 0.0424], ["Sn", 0.3753, 0.1442, 0.041], ["Ge", 0.1197, 0.8707, 0.0462], ["Sn", 0.3537, 0.586, 0.0394], ["Ge", 0.6422, 0.394, 0.051], ["Sn", 0.862, 0.1165, 0.041], ["Ge", 0.6266, 0.8715, 0.0478], ["Sn", 0.8876, 0.6355, 0.0409], ["Ge", 0.9645, 0.2689, 0.9972], ["Ge", 0.272, 0.9667, 0.0088], ["Ge", 0.9837, 0.7899, 0.9936], ["Ge", 0.2273, 0.4536, 0.9866], ["Ge", 0.5205, 0.2951, 0.0054], ["Ge", 0.7518, 0.9626, 0.9976], ["Ge", 0.4837, 0.7566, 0.0089], ["Ge", 0.7738, 0.4873, 0.9986], ["O", 0.1112, 0.3743, 0.6703], ["O", 0.2341, 0.121, 0.7852], ["O", 0.1239, 0.2522, 0.7355], ["Si", 0.7357, 0.6955, 0.6179], ["O", 0.2267, 0.0148, 0.6075], ["Si", 0.076, 0.4128, 0.6252], ["O", 0.8385, 0.9727, 0.7504], ["O", 0.7035, 0.7484, 0.4951], ["O", 0.2246, 0.992, 0.9593], ["Si", 0.5269, 0.6139, 0.8646], ["Si", 0.9774, 0.9775, 0.5656], ["O", 0.762, 0.54, 0.7581], ["O", 0.3346, 0.5048, 0.9506], ["Si", 0.356, 0.8064, 0.645], ["O", 0.2612, 0.2566, 0.478], ["Si", 0.7819, 0.8786, 0.7206], ["O", 0.263, 0.9011, 0.7822], ["O", 0.5845, 0.4143, 0.5741], ["O", 0.6156, 0.0662, 0.634], ["O", 0.27, 0.6883, 0.4477], ["O", 0.0928, 0.8967, 0.5658], ["O", 0.5861, 0.1771, 0.9112], ["O", 0.4196, 0.6912, 0.6616], ["O", 0.684, 0.9092, 0.8026], ["O", 0.9854, 0.5171, 0.6265], ["O", 0.3998, 0.3938, 0.6157], ["O", 0.4918, 0.0193, 0.5681], ["O", 0.1844, 0.3571, 0.882], ["O", 0.9226, 0.4473, 0.4745], ["Si", 0.4365, 0.4334, 0.9288], ["Si", 0.148, 0.6616, 0.9368], ["O", 0.4573, 0.8984, 0.6349], ["O", 0.8523, 0.5326, 0.8778], ["Si", 0.226, 0.9024, 0.5788], ["O", 0.4867, 0.2026, 0.7769], ["Si", 0.9197, 0.4361, 0.8514], ["Si", 0.1373, 0.861, 0.6958], ["O", 0.4572, 0.9936, 0.4873], ["O", 0.9728, 0.5961, 0.7546], ["O", 0.1359, 0.9751, 0.725], ["O", 0.1839, 0.5669, 0.7635], ["O", 0.5556, 0.5089, 0.6514], ["Si", 0.0078, 0.0808, 0.8333], ["O", 0.8318, 0.3725, 0.6561], ["O", 0.8178, 0.9193, 0.6765], ["Si", 0.9998, 0.2522, 0.5587], ["O", 0.9491, 0.3356, 0.883], ["O", 0.4379, 0.0649, 0.9505], ["O", 0.3548, 0.9272, 0.8968], ["O", 0.5881, 0.2902, 0.6425], ["O", 0.0478, 0.1989, 0.809], ["O", 0.4032, 0.1197, 0.6346], ["O", 0.8866, 0.3187, 0.5427], ["Si", 0.7815, 0.4053, 0.7697], ["O", 0.474, 0.5061, 0.8898], ["O", 0.3451, 0.0641, 0.7251], ["Si", 0.3264, 0.7926, 0.8869], ["O", 0.8757, 0.0444, 0.8228], ["Si", 0.5417, 0.631, 0.6746], ["Si", 0.1563, 0.4854, 0.8651], ["O", 0.6882, 0.389, 0.898], ["O", 0.9035, 0.9137, 0.5306], ["O", 0.0469, 0.7561, 0.9465], ["O", 0.2632, 0.5294, 0.8373], ["Si", 0.2909, 0.3702, 0.5881], ["O", 0.9941, 0.1139, 0.5577], ["O", 0.9834, 0.2063, 0.949], ["O", 0.6619, 0.9885, 0.9544], ["O", 0.0438, 0.481, 0.8358], ["Si", 0.1594, 0.2379, 0.7816], ["O", 0.731, 0.4624, 0.5152], ["Si", 0.852, 0.6182, 0.7328], ["Si", 0.1666, 0.8578, 0.8147], ["O", 0.5034, 0.7625, 0.777], ["O", 0.5126, 0.8183, 0.5321], ["O", 0.5419, 0.1416, 0.7043], ["O", 0.7675, 0.5589, 0.6141], ["O", 0.6466, 0.7098, 0.6558], ["O", 0.393, 0.5316, 0.7709], ["Si", 0.255, 0.2799, 0.9143], ["O", 0.0426, 0.0063, 0.4802], ["O", 0.4997, 0.9868, 0.7683], ["Si", 0.6149, 0.2314, 0.794], ["O", 0.1025, 0.2923, 0.5295], ["O", 0.6434, 0.8715, 0.7259], ["O", 0.2518, 0.2374, 0.5944], ["Si", 0.6212, 0.1725, 0.666], ["O", 0.8454, 0.3936, 0.8129], ["Si", 0.5017, 0.6213, 0.7712], ["Si", 0.5744, 0.0978, 0.9502], ["O", 0.114, 0.7416, 0.7189], ["O", 0.6839, 0.7425, 0.576], ["O", 0.2082, 0.3147, 0.9594], ["Si", 0.2706, 0.4913, 0.7901], ["Si", 0.9093, 0.8781, 0.6434], ["O", 0.0515, 0.7797, 0.4849], ["Si", 0.7756, 0.0141, 0.7913], ["Si", 0.0994, 0.245, 0.6886], ["Si", 0.5374, 0.4028, 0.6204], ["O", 0.8518, 0.338, 0.7345], ["O", 0.3071, 0.9181, 0.5396], ["O", 0.6275, 0.2466, 0.8417], ["O", 0.6529, 0.6239, 0.8852], ["Si", 0.5969, 0.4687, 0.5291], ["O", 0.7028, 0.1293, 0.7812], ["O", 0.0887, 0.9683, 0.8271], ["O", 0.141, 0.5801, 0.9769], ["O", 0.5483, 0.6115, 0.7238], ["O", 0.8642, 0.8821, 0.4537], ["O", 0.6066, 0.1755, 0.9894], ["O", 0.911, 0.9713, 0.6079], ["Si", 0.4924, 0.0232, 0.617], ["O", 0.5191, 0.4105, 0.4933], ["O", 0.5607, 0.6028, 0.531], ["O", 0.5509, 0.5885, 0.8168], ["O", 0.8512, 0.5779, 0.6868], ["O", 0.1897, 0.1613, 0.6658], ["O", 0.2766, 0.793, 0.6044], ["O", 0.0387, 0.6089, 0.4291], ["O", 0.9673, 0.2034, 0.6837], ["Si", 0.8495, 0.2749, 0.6906], ["O", 0.0071, 0.114, 0.8803], ["Si", 0.4699, 0.1015, 0.7429], ["O", 0.8585, 0.7581, 0.6261], ["Si", 0.7339, 0.522, 0.9037], ["O", 0.1231, 0.5775, 0.8992], ["Si", 0.0906, 0.6672, 0.759], ["O", 0.2321, 0.7963, 0.8514], ["O", 0.7971, 0.1864, 0.8973], ["Si", 0.3192, 0.0323, 0.9262], ["O", 0.7479, 0.1835, 0.6849], ["O", 0.3789, 0.8571, 0.9976], ["O", 0.527, 0.3978, 0.9645], ["O", 0.0856, 0.7576, 0.7959], ["O", 0.7826, 0.2668, 0.4778], ["O", 0.0388, 0.8691, 0.6615], ["O", 0.3088, 0.3904, 0.5405], ["O", 0.1658, 0.4666, 0.4843], ["O", 0.62, 0.1272, 0.4535], ["O", 0.3896, 0.3133, 0.911], ["Si", 0.4438, 0.9386, 0.5315], ["Si", 0.6779, 0.2531, 0.8867], ["O", 0.7395, 0.5505, 0.9515], ["O", 0.8631, 0.3747, 0.9817], ["O", 0.1883, 0.4564, 0.6014], ["O", 0.4437, 0.7256, 0.8728], ["Si", 0.618, 0.7292, 0.5333], ["Si", 0.966, 0.8921, 0.4876], ["Si", 0.5812, 0.8766, 0.7699], ["Si", 0.8584, 0.5054, 0.6459], ["Si", 0.9336, 0.2114, 0.9036], ["Si", 0.2105, 0.3525, 0.5085], ["O", 0.0215, 0.2992, 0.6037], ["O", 0.2584, 0.1424, 0.9044], ["O", 0.2678, 0.8542, 0.6787], ["O", 0.6542, 0.3503, 0.7727], ["Si", 0.244, 0.0141, 0.7538], ["O", 0.8659, 0.8777, 0.9779], ["O", 0.2669, 0.7309, 0.9258], ["O", 0.2346, 0.3542, 0.7909], ["Si", 0.2668, 0.1347, 0.6266], ["Si", 0.8322, 0.3743, 0.5024], ["O", 0.8296, 0.7539, 0.7336]]}, "definitions": "The barrier for holes is the channel's valence edge less the insulator's, and that for electrons is the insulator's conduction edge less the channel's. By our own rule, the glass's valence edge passes over one filled level for every 20 anions, which in oxides usually puts it 0.2 to 0.7 eV under the highest, and with nitrogen can put it further. Its conduction edge passes over up to as many empty levels that are spread over fewer than ten atoms.", "notes_on_the_results": {"caveats": ["The channel has next to no gap in this calculation, and any that the real one has would lower the barrier for electrons."]}, "run_times": ["r²SCAN and HSE06 on the channel's crystal in our DFT code (8 atoms): 55 s on 16 vCPUs (Intel Xeon).", "melt, quench and vibrations of the glass with PET-MAD, 6 runs (117 atoms): 2,438 to 2,602 s each on 4 vCPUs (AMD EPYC).", "r²SCAN relaxation of the glass in our DFT code, 6 runs (117 atoms): 114 to 294 s each on 16 vCPUs (AMD EPYC, Intel Xeon).", "levels of the glass in our DFT code, once with HSE06 and twice with dielectric-dependent PBE0, 6 runs (117 atoms): 205 to 374 s each on 16 vCPUs (AMD EPYC, Intel Xeon).", "melt and quench of the insulator on the channel with PET-MAD, 10 runs (251 atoms): 525 to 2,206 s each on 16 vCPUs (AMD EPYC, Intel Xeon).", "r²SCAN relaxation of the stack in our DFT code, 10 runs (251 atoms): 273 to 662 s each on 16 vCPUs (AMD EPYC, Intel Xeon)."]}